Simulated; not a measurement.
{"series": "Monolayers with O on the site of an anion beside a vacancy on the site of an anion", "what_changes": "the host", "about": "These values are gathered from the members' own records, and the series may have further members that aren't given here. A pair of members is compared in the methods that have both. The methods disagree on it if two put it in opposite orders, each by more than any stated margin, and it's otherwise too close to tell if one is within that margin. Signs are counted likewise. A percentage is null where the mean size is within the margin. Agreement between methods doesn't show that they're right.", "quantities": [{"quantity": "the neutral defect's formation energy, with every element from its own phase, in eV", "methods_and_checks": ["Plane-wave DFT, of single defects or pairs in free-standing monolayers, in cells of 72 to 252 sites at Γ, with no spin–orbit coupling. Each charge's lowest shape and spin was searched for, and charged cells are corrected to a lone defect. HSE06, r²SCAN+rVV10 and rev-vdW-DF2 are relaxed on their own lattices. The screened hybrid, whose exact exchange follows the sheet's screening, is a single point on HSE06's structure. X_Y is X on a site of Y, v a vacancy, ad an adatom and i an interstitial. The levels missed their lab check, by about 15% of the gap against 12 that were measured on substrates, and ordered those no better than chance. HSE06's type of doping was right in 24 of 26 cases. No formation energy was checked against a measurement."], "members": [{"member": "O_N–v_N in h-BN", "note": "The defect bends or strains the whole cell, so its energies depend on the cell's size, and a substrate would change them.", "HSE06": 6.39, "r²SCAN+rVV10": 6.5, "rev-vdW-DF2": 6.12}, {"member": "O_Se–v_Se in PdSe₂", "note": "At the charge 0, r²SCAN+rVV10 has another shape or spin than HSE06, and rev-vdW-DF2 starts from that.", "HSE06": 3.8, "r²SCAN+rVV10": 3.21, "rev-vdW-DF2": 2.74}], "agreement": {"margin": 0.1, "all methods": {"on_each_member's_sign": {"agree": 2, "disagree": 0}, "on_each_pair's_order": {"agree": 1, "disagree": 0}}, "r²SCAN+rVV10 against HSE06": {"on_each_member's_sign": {"agree": 2, "disagree": 0}, "on_each_pair's_order": {"agree": 1, "disagree": 0}, "mean_difference": -0.24, "mean_absolute_difference_as_percent_of_the_mean_size": 6.9, "mean_absolute_difference_in_changes_between_members_as_percent_of_their_mean_size": 27.0}, "rev-vdW-DF2 against HSE06": {"on_each_member's_sign": {"agree": 2, "disagree": 0}, "on_each_pair's_order": {"agree": 1, "disagree": 0}, "mean_difference": -0.665, "mean_absolute_difference_as_percent_of_the_mean_size": 13.1, "mean_absolute_difference_in_changes_between_members_as_percent_of_their_mean_size": 30.5}}}, {"quantity": "the (+1/0) level, in eV above the middle of each method's own gap", "methods_and_checks": ["Plane-wave DFT, of single defects or pairs in free-standing monolayers, in cells of 72 to 252 sites at Γ, with no spin–orbit coupling. Each charge's lowest shape and spin was searched for, and charged cells are corrected to a lone defect. HSE06, r²SCAN+rVV10 and rev-vdW-DF2 are relaxed on their own lattices. The screened hybrid, whose exact exchange follows the sheet's screening, is a single point on HSE06's structure. X_Y is X on a site of Y, v a vacancy, ad an adatom and i an interstitial. The levels missed their lab check, by about 15% of the gap against 12 that were measured on substrates, and ordered those no better than chance. HSE06's type of doping was right in 24 of 26 cases. No formation energy was checked against a measurement."], "members": [{"member": "O_N–v_N in h-BN", "note": "HSE06's gap is 5.67 eV.", "HSE06": -1.75, "screened hybrid": -1.5, "r²SCAN+rVV10": -1.85, "rev-vdW-DF2": -1.76}, {"member": "O_Se–v_Se in PdSe₂", "note": "HSE06's gap is 2.21 eV. At the charge 0, r²SCAN+rVV10 has another shape or spin than HSE06, and rev-vdW-DF2 starts from that.", "HSE06": -0.58, "screened hybrid": -0.62, "r²SCAN+rVV10": -0.68, "rev-vdW-DF2": -0.73}], "agreement": {"margin": 0.1, "all methods": {"on_each_member's_sign": {"agree": 2, "disagree": 0}, "on_each_pair's_order": {"agree": 1, "disagree": 0}}, "screened hybrid against HSE06": {"on_each_member's_sign": {"agree": 2, "disagree": 0}, "on_each_pair's_order": {"agree": 1, "disagree": 0}, "mean_difference": 0.105, "mean_absolute_difference_as_percent_of_the_mean_size": 12.4, "mean_absolute_difference_in_changes_between_members_as_percent_of_their_mean_size": 24.8}, "r²SCAN+rVV10 against HSE06": {"on_each_member's_sign": {"agree": 2, "disagree": 0}, "on_each_pair's_order": {"agree": 1, "disagree": 0}, "mean_difference": -0.1, "mean_absolute_difference_as_percent_of_the_mean_size": 8.6, "mean_absolute_difference_in_changes_between_members_as_percent_of_their_mean_size": 0.0}, "rev-vdW-DF2 against HSE06": {"on_each_member's_sign": {"agree": 2, "disagree": 0}, "on_each_pair's_order": {"agree": 1, "disagree": 0}, "mean_difference": -0.08, "mean_absolute_difference_as_percent_of_the_mean_size": 6.9, "mean_absolute_difference_in_changes_between_members_as_percent_of_their_mean_size": 12.0}}}, {"quantity": "the (0/-1) level, in eV above the middle of each method's own gap", "methods_and_checks": ["Plane-wave DFT, of single defects or pairs in free-standing monolayers, in cells of 72 to 252 sites at Γ, with no spin–orbit coupling. Each charge's lowest shape and spin was searched for, and charged cells are corrected to a lone defect. HSE06, r²SCAN+rVV10 and rev-vdW-DF2 are relaxed on their own lattices. The screened hybrid, whose exact exchange follows the sheet's screening, is a single point on HSE06's structure. X_Y is X on a site of Y, v a vacancy, ad an adatom and i an interstitial. The levels missed their lab check, by about 15% of the gap against 12 that were measured on substrates, and ordered those no better than chance. HSE06's type of doping was right in 24 of 26 cases. No formation energy was checked against a measurement."], "members": [{"member": "O_N–v_N in h-BN", "note": "HSE06's gap is 5.67 eV.", "HSE06": 1.62, "screened hybrid": 1.77, "r²SCAN+rVV10": 1.18, "rev-vdW-DF2": 1.39}, {"member": "O_Se–v_Se in PdSe₂", "note": "HSE06's gap is 2.21 eV. At the charge 0, r²SCAN+rVV10 has another shape or spin than HSE06, and rev-vdW-DF2 starts from that. At the charge -1, r²SCAN+rVV10 has another shape or spin than HSE06, and rev-vdW-DF2 starts from that.", "HSE06": 0.38, "screened hybrid": 0.34, "r²SCAN+rVV10": 0.11, "rev-vdW-DF2": 0.21}], "agreement": {"margin": 0.1, "all methods": {"on_each_member's_sign": {"agree": 2, "disagree": 0}, "on_each_pair's_order": {"agree": 1, "disagree": 0}}, "screened hybrid against HSE06": {"on_each_member's_sign": {"agree": 2, "disagree": 0}, "on_each_pair's_order": {"agree": 1, "disagree": 0}, "mean_difference": 0.055, "mean_absolute_difference_as_percent_of_the_mean_size": 9.5, "mean_absolute_difference_in_changes_between_members_as_percent_of_their_mean_size": 15.3}, "r²SCAN+rVV10 against HSE06": {"on_each_member's_sign": {"agree": 2, "disagree": 0}, "on_each_pair's_order": {"agree": 1, "disagree": 0}, "mean_difference": -0.355, "mean_absolute_difference_as_percent_of_the_mean_size": 35.5, "mean_absolute_difference_in_changes_between_members_as_percent_of_their_mean_size": 13.7}, "rev-vdW-DF2 against HSE06": {"on_each_member's_sign": {"agree": 2, "disagree": 0}, "on_each_pair's_order": {"agree": 1, "disagree": 0}, "mean_difference": -0.2, "mean_absolute_difference_as_percent_of_the_mean_size": 20.0, "mean_absolute_difference_in_changes_between_members_as_percent_of_their_mean_size": 4.8}}}]}